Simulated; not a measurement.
{"series": "Crystals in P6/mmm with 2 B and 1 X in the primitive cell (further candidates)", "what_changes": "the element X, and at times its site or the structure's type", "about": "These values are gathered from the members' own records, and the series may have further members that aren't given here. A pair of members is compared in the methods that have both. The methods disagree on it if two put it in opposite orders, each by more than any stated margin, and it's otherwise too close to tell if one is within that margin. Signs are counted likewise. A percentage is null where the mean size is within the margin. Agreement between methods doesn't show that they're right.", "quantities": [{"quantity": "the mean ρλ at 295 K, in 1e-16 Ω m²", "methods_and_checks": ["Plane-wave PAW DFT in our DFT code, on perfect crystals, each at its functional's own 0 K lattice."], "members": [{"member": "MgB2 (space group P6/mmm)", "note": "In PBEsol the program warned that its phonons hadn't converged with their meshes.", "r²SCAN": 9.27, "PBEsol": 8.95, "RPBE": 9.34, "r²SCAN with spin–orbit coupling": 9.26, "LAK": 9.41, "TASK": 9.59, "HSE06": 9.75, "r²SCAN in VASP": 9.31}, {"member": "AlB2 (space group P6/mmm)", "r²SCAN": 9.16, "PBEsol": 8.97, "RPBE": 9.0, "r²SCAN with spin–orbit coupling": 9.16, "LAK": 9.13, "TASK": 9.78, "HSE06": 9.21}, {"member": "ScB2 (space group P6/mmm)", "r²SCAN": 10.6, "PBEsol": 9.71, "RPBE": 10.2, "r²SCAN with spin–orbit coupling": 10.6, "LAK": 10.8, "TASK": 11.0, "HSE06": 11.5}, {"member": "VB2 (space group P6/mmm)", "note": "In HSE06 the program warned of a possible lower state, with a gap or unpaired spins, though true metals can get that warning too. A search of the primitive cell found one 0.51 meV an atom lower, with moments of up to 0.15 µB. All other HSE06 values here are of the higher state. In HSE06 the lower one's mean ρλ is 8.04e-16 Ω m², or 1.05 times the higher one's. Hybrids tend to overstate metals' magnetism, and no finer mesh was tried, so the real crystal may have no such state.", "r²SCAN": 7.26, "PBEsol": 7.07, "RPBE": 7.29, "r²SCAN with spin–orbit coupling": 7.26, "LAK": 7.18, "TASK": 7.38, "HSE06": 7.62}, {"member": "NbB2 (space group P6/mmm)", "r²SCAN": 6.03, "PBEsol": 6.03, "RPBE": 6.13, "r²SCAN with spin–orbit coupling": 6.05, "LAK": 5.97, "TASK": 6.12, "HSE06": 6.03}, {"member": "TaB2 (space group P6/mmm)", "note": "In r²SCAN with spin–orbit coupling the program warned that its phonons hadn't converged with their meshes.", "r²SCAN": 5.75, "PBEsol": 5.74, "RPBE": 5.87, "r²SCAN with spin–orbit coupling": 5.95, "LAK": 5.69, "TASK": 5.76, "HSE06": 5.75}], "agreement": {"margin": 0.05, "all methods": {"on_each_member's_sign": {"agree": 6, "disagree": 0}, "on_each_pair's_order": {"agree": 14, "disagree": 1}}, "PBEsol against r²SCAN": {"on_each_member's_sign": {"agree": 6, "disagree": 0}, "on_each_pair's_order": {"agree": 14, "disagree": 0, "too_close_to_tell": 1}, "mean_difference": -0.267, "mean_absolute_difference_as_percent_of_the_mean_size": 3.3, "mean_absolute_difference_in_changes_between_members_as_percent_of_their_mean_size": 15.0}, "RPBE against r²SCAN": {"on_each_member's_sign": {"agree": 6, "disagree": 0}, "on_each_pair's_order": {"agree": 15, "disagree": 0}, "mean_difference": -0.04, "mean_absolute_difference_as_percent_of_the_mean_size": 1.8, "mean_absolute_difference_in_changes_between_members_as_percent_of_their_mean_size": 9.5}, "r²SCAN with spin–orbit coupling against r²SCAN": {"on_each_member's_sign": {"agree": 6, "disagree": 0}, "on_each_pair's_order": {"agree": 15, "disagree": 0}, "mean_difference": 0.035, "mean_absolute_difference_as_percent_of_the_mean_size": 0.5, "mean_absolute_difference_in_changes_between_members_as_percent_of_their_mean_size": 3.1}, "LAK against r²SCAN": {"on_each_member's_sign": {"agree": 6, "disagree": 0}, "on_each_pair's_order": {"agree": 15, "disagree": 0}, "mean_difference": 0.0183, "mean_absolute_difference_as_percent_of_the_mean_size": 1.2, "mean_absolute_difference_in_changes_between_members_as_percent_of_their_mean_size": 5.7}, "TASK against r²SCAN": {"on_each_member's_sign": {"agree": 6, "disagree": 0}, "on_each_pair's_order": {"agree": 14, "disagree": 1}, "mean_difference": 0.26, "mean_absolute_difference_as_percent_of_the_mean_size": 3.2, "mean_absolute_difference_in_changes_between_members_as_percent_of_their_mean_size": 11.7}, "HSE06 against r²SCAN": {"on_each_member's_sign": {"agree": 6, "disagree": 0}, "on_each_pair's_order": {"agree": 15, "disagree": 0}, "mean_difference": 0.298, "mean_absolute_difference_as_percent_of_the_mean_size": 3.7, "mean_absolute_difference_in_changes_between_members_as_percent_of_their_mean_size": 17.4}}}, {"quantity": "the bulk's mean phonon-limited resistivity at 295 K, in µΩ cm", "methods_and_checks": ["Plane-wave PAW DFT in our DFT code, on perfect crystals, each at its functional's own 0 K lattice. The linearised Boltzmann equation was solved with harmonic phonons and their couplings from density-functional perturbation theory. It leaves out thermal expansion, anharmonicity, defects, and scattering by other electrons or by spins. A mean resistivity is that of the mean conductivity. A mean free path is the Fermi surface's ρλ over the resistivity, unless it's weighted by the current. This method missed its lab check. At room temperature the main method differed from the measured phonon-limited resistivities of 10 compounds by a factor of 1.6 on average (7 too low). Studies of one compound can differ by 70%. It differed from 16 less certain values, most of which include defects' resistance, by a factor of 1.9 on average (15 too low)."], "members": [{"member": "MgB2 (space group P6/mmm)", "note": "In PBEsol the program warned that its phonons hadn't converged with their meshes.", "r²SCAN": 6.25, "PBEsol": 5.61, "RPBE": 6.55}, {"member": "AlB2 (space group P6/mmm)", "r²SCAN": 3.84, "PBEsol": 3.51, "RPBE": 3.86}, {"member": "ScB2 (space group P6/mmm)", "r²SCAN": 8.43, "PBEsol": 7.4, "RPBE": 8.43}, {"member": "VB2 (space group P6/mmm)", "r²SCAN": 7.86, "PBEsol": 7.21, "RPBE": 8.55}, {"member": "NbB2 (space group P6/mmm)", "r²SCAN": 9.77, "PBEsol": 8.37, "RPBE": 9.87, "r²SCAN with spin–orbit coupling": 9.86}, {"member": "TaB2 (space group P6/mmm)", "note": "In r²SCAN with spin–orbit coupling the program warned that its phonons hadn't converged with their meshes.", "r²SCAN": 11.5, "PBEsol": 9.24, "RPBE": 11.8, "r²SCAN with spin–orbit coupling": 12.7}], "agreement": {"margin": 0.05, "all methods": {"on_each_member's_sign": {"agree": 6, "disagree": 0}, "on_each_pair's_order": {"agree": 14, "disagree": 1}}, "PBEsol against r²SCAN": {"on_each_member's_sign": {"agree": 6, "disagree": 0}, "on_each_pair's_order": {"agree": 15, "disagree": 0}, "mean_difference": -1.05, "mean_absolute_difference_as_percent_of_the_mean_size": 13.2, "mean_absolute_difference_in_changes_between_members_as_percent_of_their_mean_size": 24.9}, "RPBE against r²SCAN": {"on_each_member's_sign": {"agree": 6, "disagree": 0}, "on_each_pair's_order": {"agree": 14, "disagree": 1}, "mean_difference": 0.235, "mean_absolute_difference_as_percent_of_the_mean_size": 3.0, "mean_absolute_difference_in_changes_between_members_as_percent_of_their_mean_size": 9.1}, "r²SCAN with spin–orbit coupling against r²SCAN": {"on_each_member's_sign": {"agree": 2, "disagree": 0}, "on_each_pair's_order": {"agree": 1, "disagree": 0}, "mean_difference": 0.645, "mean_absolute_difference_as_percent_of_the_mean_size": 6.1, "mean_absolute_difference_in_changes_between_members_as_percent_of_their_mean_size": 64.2}}}, {"quantity": "the mean resistivity of a 10 nm square line with diffuse walls at 295 K, in µΩ cm", "methods_and_checks": ["Plane-wave PAW DFT in our DFT code, on perfect crystals, each at its functional's own 0 K lattice. Each film or square line is a flawless single crystal at 295 K, with the bulk's bands, and with walls that are assumed to scatter every electron diffusely. Grain boundaries, liners, surface states and confinement are left out, so the narrowest widths only show that model's limit. It's solved in the relaxation-time approximation, in which each state takes the transport time of the nearest patch of the Fermi surface in the bulk's full Boltzmann solution for scattering by phonons. A mean is over 192 evenly spread orientations, as for long grains in series. This model passed its lab check on elemental metals' films. With diffuse faces the main method differed from 16 measured rises in resistivity of thin single-crystal films, of 6 elemental metals and nearly all from one laboratory, by 39% on average (12 too low), where our limit for passing is 50%, and gave about half of the one magnet's. It differed from 12 less certain values by a factor of 1.5 on average. An earlier study of this model missed a stricter limit on more films. Lines are unchecked. No compound has a firm check."], "members": [{"member": "MgB2 (space group P6/mmm)", "note": "In PBEsol the program warned that its phonons hadn't converged with their meshes.", "r²SCAN": 16.0, "PBEsol": 14.9, "RPBE": 16.4}, {"member": "AlB2 (space group P6/mmm)", "r²SCAN": 13.7, "PBEsol": 13.0, "RPBE": 13.5}, {"member": "ScB2 (space group P6/mmm)", "r²SCAN": 18.8, "PBEsol": 16.9, "RPBE": 18.4}, {"member": "VB2 (space group P6/mmm)", "r²SCAN": 15.1, "PBEsol": 14.1, "RPBE": 15.7}, {"member": "NbB2 (space group P6/mmm)", "r²SCAN": 15.5, "PBEsol": 14.2, "RPBE": 15.7, "r²SCAN with spin–orbit coupling": 15.7}, {"member": "TaB2 (space group P6/mmm)", "note": "In r²SCAN with spin–orbit coupling the program warned that its phonons hadn't converged with their meshes.", "r²SCAN": 17.1, "PBEsol": 14.8, "RPBE": 17.4, "r²SCAN with spin–orbit coupling": 18.6}], "agreement": {"margin": 0.2, "all methods": {"on_each_member's_sign": {"agree": 6, "disagree": 0}, "on_each_pair's_order": {"agree": 13, "disagree": 0, "too_close_to_tell": 2}}, "PBEsol against r²SCAN": {"on_each_member's_sign": {"agree": 6, "disagree": 0}, "on_each_pair's_order": {"agree": 13, "disagree": 0, "too_close_to_tell": 2}, "mean_difference": -1.38, "mean_absolute_difference_as_percent_of_the_mean_size": 8.6, "mean_absolute_difference_in_changes_between_members_as_percent_of_their_mean_size": 34.1}, "RPBE against r²SCAN": {"on_each_member's_sign": {"agree": 6, "disagree": 0}, "on_each_pair's_order": {"agree": 14, "disagree": 0, "too_close_to_tell": 1}, "mean_difference": 0.15, "mean_absolute_difference_as_percent_of_the_mean_size": 2.2, "mean_absolute_difference_in_changes_between_members_as_percent_of_their_mean_size": 21.6}, "r²SCAN with spin–orbit coupling against r²SCAN": {"on_each_member's_sign": {"agree": 2, "disagree": 0}, "on_each_pair's_order": {"agree": 1, "disagree": 0}, "mean_difference": 0.85, "mean_absolute_difference_as_percent_of_the_mean_size": 5.2, "mean_absolute_difference_in_changes_between_members_as_percent_of_their_mean_size": 81.2}}}]}